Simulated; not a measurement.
{"series": "Ions by the loss of F from MF(CO)3, in the gas", "what_changes": "the central atom, M", "about": "These values are gathered from the members' own records, and the series may have further members that aren't given here. A pair of members is compared in the methods that have both. The methods disagree on it if two put it in opposite orders, each by more than any stated margin, and it's otherwise too close to tell if one is within that margin. Signs are counted likewise. A percentage is null where the mean size is within the margin. Agreement between methods doesn't show that they're right.", "quantities": [{"quantity": "the threshold at 0 K of dissociative attachment, with the electron on what is lost, in eV", "methods_and_checks": ["A threshold is the least energy that an electron has to bring for the parts at rest, with no barrier or resonance calculated, and a negative one means that the step gives out energy. Single points in PySCF, in a triple-zeta basis with diffuse functions (quadruple zeta for CCSD(T)), on ωB97X-D3(BJ) structures, with a shared spin–orbit shift and, unless the value is vertical, zero-point energy. A member may never have been made. Each ion has the lowest form that any start reached. Other isomers weren't searched for, and may lie lower. Thresholds of attachment aren't checked against measurements."], "members": [{"member": "e⁻ + FeF(CO)3 → Fe(CO)3 + F⁻", "note": "The methods disagree on the spin of FeF(CO)3: the doublet is lower in r²SCAN-D4, by up to 0.13 eV. The relaxed FeF(CO)3 is taken as the quartet in every method. CCSD(T) is unsure, since its triples move it by 0.60 eV for this value. Its own record has more doubts.", "ωB97M-V": 1.34, "PBE0-D3(BJ)": 1.12, "r²SCAN-D4": 0.9, "B2GP-PLYP-D3(BJ)": 0.55, "CCSD(T)": 1.12}, {"member": "e⁻ + RuF(CO)3 → Ru(CO)3 + F⁻", "ωB97M-V": 1.04, "PBE0-D3(BJ)": 0.91, "r²SCAN-D4": 0.97, "B2GP-PLYP-D3(BJ)": 0.57, "CCSD(T)": 0.83}, {"member": "e⁻ + CoF(CO)3 → Co(CO)3 + F⁻", "note": "The methods disagree on the spin of CoF(CO)3: the singlet is lower in B2GP-PLYP-D3(BJ), by up to 0.28 eV. The relaxed CoF(CO)3 is taken as the triplet in every method. In the reference determinant of B2GP-PLYP-D3(BJ), CoF(CO)3 is a mixture of spins (⟨S²⟩ is 2.27, against 2.00 for a pure triplet), which makes B2GP-PLYP-D3(BJ) less sure. Its own record has more doubts.", "ωB97M-V": 1.01, "PBE0-D3(BJ)": 0.89, "r²SCAN-D4": 0.85, "B2GP-PLYP-D3(BJ)": 0.87, "CCSD(T)": 0.93}, {"member": "e⁻ + RhF(CO)3 → Rh(CO)3 + F⁻", "ωB97M-V": 0.99, "PBE0-D3(BJ)": 0.92, "r²SCAN-D4": 1.03, "B2GP-PLYP-D3(BJ)": 0.84, "CCSD(T)": 1.02}, {"member": "e⁻ + IrF(CO)3 → Ir(CO)3 + F⁻", "ωB97M-V": 1.39, "PBE0-D3(BJ)": 1.31, "r²SCAN-D4": 1.38, "B2GP-PLYP-D3(BJ)": 1.28, "CCSD(T)": 1.38}], "agreement": {"margin": 0.05, "all methods": {"on_each_member's_sign": {"agree": 5, "disagree": 0}, "on_each_pair's_order": {"agree": 3, "disagree": 4, "too_close_to_tell": 3}}, "PBE0-D3(BJ) against ωB97M-V": {"on_each_member's_sign": {"agree": 5, "disagree": 0}, "on_each_pair's_order": {"agree": 6, "disagree": 0, "too_close_to_tell": 4}, "mean_difference": -0.124, "mean_absolute_difference_as_percent_of_the_mean_size": 10.7, "mean_absolute_difference_in_changes_between_members_as_percent_of_their_mean_size": 31.0}, "r²SCAN-D4 against ωB97M-V": {"on_each_member's_sign": {"agree": 5, "disagree": 0}, "on_each_pair's_order": {"agree": 3, "disagree": 2, "too_close_to_tell": 5}, "mean_difference": -0.128, "mean_absolute_difference_as_percent_of_the_mean_size": 12.5, "mean_absolute_difference_in_changes_between_members_as_percent_of_their_mean_size": 98.2}, "B2GP-PLYP-D3(BJ) against ωB97M-V": {"on_each_member's_sign": {"agree": 5, "disagree": 0}, "on_each_pair's_order": {"agree": 3, "disagree": 2, "too_close_to_tell": 5}, "mean_difference": -0.332, "mean_absolute_difference_as_percent_of_the_mean_size": 28.8, "mean_absolute_difference_in_changes_between_members_as_percent_of_their_mean_size": 149.6}, "CCSD(T) against ωB97M-V": {"on_each_member's_sign": {"agree": 5, "disagree": 0}, "on_each_pair's_order": {"agree": 6, "disagree": 0, "too_close_to_tell": 4}, "mean_difference": -0.098, "mean_absolute_difference_as_percent_of_the_mean_size": 9.5, "mean_absolute_difference_in_changes_between_members_as_percent_of_their_mean_size": 61.9}}}, {"quantity": "the threshold at 0 K of dissociative ionisation, in eV", "methods_and_checks": ["A threshold is the least energy that an electron has to bring for the parts at rest, with no barrier or resonance calculated, and a negative one means that the step gives out energy. Single points in PySCF, in a triple-zeta basis with diffuse functions (quadruple zeta for CCSD(T)), on ωB97X-D3(BJ) structures, with a shared spin–orbit shift and, unless the value is vertical, zero-point energy. A member may never have been made. Each ion has the lowest form that any start reached. Other isomers weren't searched for, and may lie lower. The check that follows covers only the members that are marked as within it. On 16 measured thresholds of dissociative ionisation (of halomethanes, three hydrides and three carbonyls), ωB97M-V is off by a mean of 0.25 eV (2.1%), which passes the limit of 3% that was set beforehand, as do its trends."], "members": [{"member": "e⁻ + FeF(CO)3 → Fe(CO)3⁺ + F + 2 e⁻", "note": "The methods disagree on the spin of FeF(CO)3: the doublet is lower in r²SCAN-D4, by up to 0.13 eV. The relaxed FeF(CO)3 is taken as the quartet in every method. In the reference determinant of B2GP-PLYP-D3(BJ), FeF(CO)3 is a mixture of spins (⟨S²⟩ is 4.19, against 3.75 for a pure quartet), which makes B2GP-PLYP-D3(BJ) less sure.", "ωB97M-V": 11.3, "PBE0-D3(BJ)": 11.39, "r²SCAN-D4": 12.02, "B2GP-PLYP-D3(BJ)": 11.21, "CCSD(T)": 11.62}, {"member": "e⁻ + RuF(CO)3 → Ru(CO)3⁺ + F + 2 e⁻", "ωB97M-V": 11.53, "PBE0-D3(BJ)": 11.6, "r²SCAN-D4": 11.95, "B2GP-PLYP-D3(BJ)": 11.73, "CCSD(T)": 11.71}, {"member": "e⁻ + CoF(CO)3 → Co(CO)3⁺ + F + 2 e⁻", "note": "The methods disagree on the spin of CoF(CO)3: the singlet is lower in B2GP-PLYP-D3(BJ), by up to 0.28 eV. The relaxed CoF(CO)3 is taken as the triplet in every method. ωB97M-V is 0.37 eV from CCSD(T) for this value, so the main value is unsure. Its own record has more doubts.", "ωB97M-V": 11.2, "PBE0-D3(BJ)": 11.33, "r²SCAN-D4": 11.94, "B2GP-PLYP-D3(BJ)": 11.21, "CCSD(T)": 11.58}, {"member": "e⁻ + RhF(CO)3 → Rh(CO)3⁺ + F + 2 e⁻", "ωB97M-V": 11.6, "PBE0-D3(BJ)": 11.65, "r²SCAN-D4": 12.03, "B2GP-PLYP-D3(BJ)": 11.81, "CCSD(T)": 11.77}, {"member": "e⁻ + IrF(CO)3 → Ir(CO)3⁺ + F + 2 e⁻", "ωB97M-V": 12.26, "PBE0-D3(BJ)": 12.3, "r²SCAN-D4": 12.62, "B2GP-PLYP-D3(BJ)": 12.39, "CCSD(T)": 12.33}], "agreement": {"margin": 0.05, "all methods": {"on_each_member's_sign": {"agree": 5, "disagree": 0}, "on_each_pair's_order": {"agree": 5, "disagree": 1, "too_close_to_tell": 4}}, "PBE0-D3(BJ) against ωB97M-V": {"on_each_member's_sign": {"agree": 5, "disagree": 0}, "on_each_pair's_order": {"agree": 9, "disagree": 0, "too_close_to_tell": 1}, "mean_difference": 0.076, "mean_absolute_difference_as_percent_of_the_mean_size": 0.7, "mean_absolute_difference_in_changes_between_members_as_percent_of_their_mean_size": 9.1}, "r²SCAN-D4 against ωB97M-V": {"on_each_member's_sign": {"agree": 5, "disagree": 0}, "on_each_pair's_order": {"agree": 7, "disagree": 1, "too_close_to_tell": 2}, "mean_difference": 0.534, "mean_absolute_difference_as_percent_of_the_mean_size": 4.6, "mean_absolute_difference_in_changes_between_members_as_percent_of_their_mean_size": 43.8}, "B2GP-PLYP-D3(BJ) against ωB97M-V": {"on_each_member's_sign": {"agree": 5, "disagree": 0}, "on_each_pair's_order": {"agree": 9, "disagree": 0, "too_close_to_tell": 1}, "mean_difference": 0.092, "mean_absolute_difference_as_percent_of_the_mean_size": 1.1, "mean_absolute_difference_in_changes_between_members_as_percent_of_their_mean_size": 32.6}, "CCSD(T) against ωB97M-V": {"on_each_member's_sign": {"agree": 5, "disagree": 0}, "on_each_pair's_order": {"agree": 9, "disagree": 0, "too_close_to_tell": 1}, "mean_difference": 0.224, "mean_absolute_difference_as_percent_of_the_mean_size": 1.9, "mean_absolute_difference_in_changes_between_members_as_percent_of_their_mean_size": 31.8}}}, {"quantity": "the threshold at 0 K of dissociative attachment, with the electron on what remains, in eV", "methods_and_checks": ["A threshold is the least energy that an electron has to bring for the parts at rest, with no barrier or resonance calculated, and a negative one means that the step gives out energy. Single points in PySCF, in a triple-zeta basis with diffuse functions (quadruple zeta for CCSD(T)), on ωB97X-D3(BJ) structures, with a shared spin–orbit shift and, unless the value is vertical, zero-point energy. A member may never have been made. Each ion has the lowest form that any start reached. Other isomers weren't searched for, and may lie lower. Thresholds of attachment aren't checked against measurements."], "members": [{"member": "e⁻ + FeF(CO)3 → Fe(CO)3⁻ + F", "note": "The methods disagree on the spin of FeF(CO)3: the doublet is lower in r²SCAN-D4, by up to 0.13 eV. The relaxed FeF(CO)3 is taken as the quartet in every method. The methods disagree on the spin of Fe(CO)3⁻: the quartet is lower in B2GP-PLYP-D3(BJ), by up to 0.21 eV. The relaxed Fe(CO)3⁻ is taken as the doublet in every method. Its own record has more doubts.", "ωB97M-V": 3.32, "PBE0-D3(BJ)": 2.76, "r²SCAN-D4": 2.27, "B2GP-PLYP-D3(BJ)": 2.42, "CCSD(T)": 2.71}, {"member": "e⁻ + RuF(CO)3 → Ru(CO)3⁻ + F", "note": "ωB97M-V is 0.41 eV from CCSD(T) for this value, so the main value is unsure.", "ωB97M-V": 2.79, "PBE0-D3(BJ)": 2.32, "r²SCAN-D4": 2.26, "B2GP-PLYP-D3(BJ)": 1.94, "CCSD(T)": 2.38}, {"member": "e⁻ + CoF(CO)3 → Co(CO)3⁻ + F", "note": "The methods disagree on the spin of CoF(CO)3: the singlet is lower in B2GP-PLYP-D3(BJ), by up to 0.28 eV. The relaxed CoF(CO)3 is taken as the triplet in every method. ωB97M-V is 1.02 eV from CCSD(T) for this value, so the main value is unsure. Its own record has more doubts.", "ωB97M-V": 3.07, "PBE0-D3(BJ)": 2.58, "r²SCAN-D4": 2.02, "B2GP-PLYP-D3(BJ)": -0.75, "CCSD(T)": 2.06}, {"member": "e⁻ + RhF(CO)3 → Rh(CO)3⁻ + F", "ωB97M-V": 2.17, "PBE0-D3(BJ)": 1.82, "r²SCAN-D4": 1.79, "B2GP-PLYP-D3(BJ)": 1.49, "CCSD(T)": 1.98}, {"member": "e⁻ + IrF(CO)3 → Ir(CO)3⁻ + F", "ωB97M-V": 2.29, "PBE0-D3(BJ)": 1.94, "r²SCAN-D4": 1.95, "B2GP-PLYP-D3(BJ)": 1.86, "CCSD(T)": 2.12}], "agreement": {"margin": 0.05, "all methods": {"on_each_member's_sign": {"agree": 4, "disagree": 1}, "on_each_pair's_order": {"agree": 6, "disagree": 3, "too_close_to_tell": 1}}, "PBE0-D3(BJ) against ωB97M-V": {"on_each_member's_sign": {"agree": 5, "disagree": 0}, "on_each_pair's_order": {"agree": 10, "disagree": 0}, "mean_difference": -0.444, "mean_absolute_difference_as_percent_of_the_mean_size": 16.3, "mean_absolute_difference_in_changes_between_members_as_percent_of_their_mean_size": 18.2}, "r²SCAN-D4 against ωB97M-V": {"on_each_member's_sign": {"agree": 5, "disagree": 0}, "on_each_pair's_order": {"agree": 8, "disagree": 1, "too_close_to_tell": 1}, "mean_difference": -0.67, "mean_absolute_difference_as_percent_of_the_mean_size": 24.6, "mean_absolute_difference_in_changes_between_members_as_percent_of_their_mean_size": 67.9}, "B2GP-PLYP-D3(BJ) against ωB97M-V": {"on_each_member's_sign": {"agree": 4, "disagree": 1}, "on_each_pair's_order": {"agree": 7, "disagree": 3}, "mean_difference": -1.34, "mean_absolute_difference_as_percent_of_the_mean_size": 49.0, "mean_absolute_difference_in_changes_between_members_as_percent_of_their_mean_size": 227.3}, "CCSD(T) against ωB97M-V": {"on_each_member's_sign": {"agree": 5, "disagree": 0}, "on_each_pair's_order": {"agree": 8, "disagree": 2}, "mean_difference": -0.478, "mean_absolute_difference_as_percent_of_the_mean_size": 17.5, "mean_absolute_difference_in_changes_between_members_as_percent_of_their_mean_size": 68.2}}}]}